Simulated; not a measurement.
{"formula": "Cu2ZnGeTeS3", "space_group": "Cm", "property": "surface energy and band edges", "of": {"face": "(2 0 -1)", "terminations": ["Cu2TeS, with Zn at 1.84 Å beneath it as cut", "Ge, with 2 S at 0.10 Å beneath it as cut"]}, "method": {"name": "r²SCAN on a slab, with HSE06 for the band edges that are marked so", "program": "dft", "known_error": "In our tests on ten faces, ionisation energies were on average 0.4 eV off in HSE06 and 0.8 in r²SCAN, and up to 1.1 and 1.7 too low (MgO), and seven faces' affinities 0.3 and 0.4 eV off on average, and up to 0.9 and 1.2; the surface energy is untested."}, "notes": ["The band edges given are the crystal's own.", "Broken Ge–S bonds may be left dangling, and a face that rebonds can have a far lower energy and other band edges.", "The surface stress is rough: in our test on one face of a metal, it went from 0.8 to 1.9 N/m with the mesh and the thickness.", "The cut breaks 4.8 Cu–S (2.30 Å), 2.4 Ge–S (2.27 Å) and 2.4 Zn–Te (2.61 Å) bonds per nm², for the two new faces together.", "The slab's two sides differ, so its energy and stress are their means, and any pair of numbers is in the order of the terminations.", "The slab is bare and stoichiometric. A learned potential (PET-OMat) chose its cut and starting positions, from which r²SCAN relaxed it, with its middle held. A reconstruction may have been missed.", "The values leave out spin–orbit coupling.", "The remaining notes are on the crystal's structure and ground state.", "r²SCAN puts Cu's and Ag's filled d levels too high, so such a compound's gap is typically 0.6 to 1.1 eV too narrow, and can close."], "caution": "Some of these results are doubtful; see the notes after them.", "structure": {"cell": {"a": 7.785, "b": 7.657, "c": 6.694, "beta": 124.89}, "sites": [["Cu", "4b", 0, 0.2198, 0], ["Zn", "2a", 0.4911, 0, 0.457], ["Ge", "2a", 0.9678, 0, 0.4671], ["Te", "2a", 0.3682, 0, 0.7469], ["S", "2a", 0.8589, 0, 0.7168], ["S", "4b", 0.3564, 0.2598, 0.2177]], "relaxed_in": "r²SCAN", "starting_structure": "a calculated one from the Open Quantum Materials Database", "slab": {"atoms": 40, "thickness_A": 19.5, "surface_cell": {"a": 6.69, "b": 6.69, "gamma": 110.2}}}, "values": {"mean_surface_energy_J_per_m2": 0.46, "ionisation_energy_eV": [5.19, 5.3], "electron_affinity_eV": [4.75, 4.87], "ionisation_energy_hse06_eV": [5.67, 5.6], "electron_affinity_hse06_eV": [4.53, 4.47], "work_function_eV": [5.24, 5.36], "mean_tensile_surface_stress_averaged_over_directions_N_per_m": 1.0, "outer_atoms_move_out_from_slab_middle_A": [{"S": 0.29, "Cu": -0.62, "Te": 0.07}, {"Ge": 0.31}]}, "ground_state": {"method": "r²SCAN", "program": "dft", "energy_above_hull_meV_per_atom": 52, "magnetic_order": "none"}, "notes_on_the_results": {"notes": ["The slab has no gap, because its faces have states of their own or charge passes between them. Moments or a larger reconstruction could open a gap and lower the energy.", "HSE06 was run on a mesh that is coarse for a slab with no gap, so its band edges are less sure.", "Another cut of this face gives 0.47 J/m², as the mean of its two sides."]}, "run_times": {"this_property": ["The learned potential PET-OMat, first guess at the structure, which DFT may not use (8 atoms): 10 s on 4 vCPUs (Intel Xeon).", "The learned potential PET-OMat, screening and relaxations of candidate slabs, 4 runs (at most 128 atoms): from 37 s (1 face) to 3.5 min (13 faces) on 16 vCPUs, summing to 5.8 min.", "r²SCAN single point, 23 runs: from 12 s (16 atoms, 105 k-points) to 5.1 min (80 atoms, 54 k-points, cell with vacuum) on 16 vCPUs, summing to 36 min.", "r²SCAN single point, 5 runs: from 21 s (8 atoms, 225 k-points) to 37 s (24 atoms, 9 k-points, cell with vacuum) on 4 vCPUs (Intel Xeon), summing to 2.7 min.", "r²SCAN single point, 3 runs (8 atoms): from 21 s (252 k-points) to 1.7 min (1,377 k-points) on 4 vCPUs, summing to 2.4 min.", "r²SCAN relaxation in a fixed cell, 13 runs (cell with vacuum): from 26 s (24 atoms, 16 k-points, 5 steps) to 4.2 min (80 atoms, 12 k-points, 7 steps) on 16 vCPUs, summing to 14 min.", "HSE06 single point with band energies (8 atoms, 100 k-points, bands at 3 k-points): 35 s on 16 vCPUs (AMD EPYC).", "r²SCAN single point with band energies, 2 runs (8 atoms, bands at 1 k-point): 13 s (100 k-points) and 17 s (128 k-points) on 4 vCPUs (Intel Xeon).", "r²SCAN single point with band energies, 2 runs (cell with vacuum): 49 s (40 atoms, 25 k-points, bands at 20 k-points) and 4.2 min (80 atoms, 15 k-points, bands at 17 k-points) on 16 vCPUs.", "HSE06 single point, 5 runs (cell with vacuum): from 52 s (24 atoms, 9 k-points) to 2.2 min (48 atoms, 6 k-points) on 16 vCPUs, summing to 7.3 min.", "Together these used 19 vCPU-hours.", "These runs were for 6 cuts of its faces together."]}}